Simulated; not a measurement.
{"formula": "Ag3Mg4F12", "space_group": "Im-3", "property": "plasma frequency and Fermi velocity", "method": {"name": "r²SCAN", "program": "The DFT code and BoltzTraP2 26.3.1", "known_error": "In our tests on 28 metals, its plasma frequencies missed the measured ones by 13% in the median and were mostly too high, most of all in the magnets Fe and FeSn, at 1.7 and 2.6 times the measured."}, "notes": ["BoltzTraP2 interpolated the bands from 148 irreducible k-points. The sums over the Fermi surface are at 300 K, without spin–orbit coupling. The plasma frequency is Drude's, unscreened. All electrons are taken to have one mean free path λ, which isn't calculated. Correlations that make electrons heavier are left out.", "These are the figures of the magnetic order that is given, and can change much with that order.", "The remaining notes are on the crystal's structure and ground state.", "Without a U, r²SCAN can turn an insulating oxide or halide with moments into a metal.", "r²SCAN can give a metal moments that are too large, or that the real one lacks, and can choose the wrong order."], "caution": "The crystal's structure or ground state is in some doubt; see the notes after the results.", "values": {"plasma_frequency_eV": 0.2, "rms_fermi_velocity_1e5_m_per_s": 0.12, "resistivity_times_mean_free_path_1e-16_ohm_m2": 167, "spin_polarisation_of_current_percent": -100}, "structure": {"cell": {"a": 7.762}, "sites": [["Ag", "6b", 0, 0.5, 0.5], ["Mg", "8c", 0.25, 0.25, 0.25], ["F", "24g", 0, 0.2131, 0.2924]], "relaxed_in": "r²SCAN", "starting_structure": "a calculated one from the Alexandria database"}, "ground_state": {"method": "r²SCAN", "program": "dft", "energy_above_hull_meV_per_atom": 22, "magnetic_order": "ferromagnetic", "kind_of_order_is_decided_in_this_method": false}, "notes_on_the_results": {"notes": ["The mean plasma frequency is 0.00 eV for the majority spin and 0.20 eV for the minority spin, which add in squares. In these sums the two spins have 0.00 and 1.32 states per eV and atom. With one relaxation time, the current's spin polarisation is 100%, in favour of the minority spin.", "The remaining notes are on the crystal's structure and ground state.", "The magnetic order is undecided, since the lowest states are too close to rank with confidence."]}, "run_times": {"this_property": ["r²SCAN single point with band energies, 4 runs (19 atoms, 8×8×8 k-mesh, spin-polarised): from 13 s (bands at 24 k-points) to 39 s (bands at 320 k-points) on 16 vCPUs (AMD EPYC), summing to 1.8 min.", "BoltzTraP2, band interpolation and Boltzmann transport, 3 runs (19 atoms, 3 bands): from 3 s (24 irreducible k-points) to 3 s (148 irreducible k-points) on 4 vCPUs (AMD EPYC), summing to 9 s.", "Together these used 29 vCPU-minutes."]}}